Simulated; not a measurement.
{"material": "amorphous Tm₀.₉La₀.₁O₁.₅ on Ga₂AsSb", "family": "amorphous insulators on silicon, germanium and other cubic channels", "design": {"channel": "Ga2AsSb", "host": "Tm", "guest": "La", "share": 0.1, "nitrogen": 0}, "what": "one periodic stack of amorphous Tm₀.₉La₀.₁O₁.₅ and Ga₂AsSb(001), with two interfaces", "formula": "Ga48La5Tm49As20O93Sb20", "method": "A stack is periodic, with two abrupt interfaces on Ga₂AsSb(001), and has no native oxide, interlayer, hydrogen or fixed charge. Both of the channel's faces end in Ga. The insulator has just enough extra anions to take the electrons of the faces' cut bonds. The channel is an unstrained, ordered cell of eight atoms, and not a random alloy. The insulator was melted and quenched between the faces by the learned potential PET-MAD, with every mass set to 25 u, under restraints that keep the channel whole, its back bonds free of anions, the anions apart and the film unpolarised. Then r²SCAN relaxed it for up to about eight steps at one k-point, with the channel's inner planes held, and lined up the two sides by the potentials at their atoms. The insulator's edges are medians over 6 cells of the glass alone, which PET-MAD quenched and r²SCAN relaxed. They are from PBE0 with 1/ε∞ of exact exchange, in one snapshot of PET-MAD's zero-point and 300 K vibrations. The channel's edges are HSE06's at r²SCAN's lattice, with the valence edge raised as spin–orbit coupling raises r²SCAN's. The code is our DFT code, but for the channel's lattice and spin–orbit shift and the glass's ε∞, which are VASP's.", "check_against_measurements": {"summary": "This method failed its check, against internal photoemission from one group on 12 channels and photoemission from seven groups on silicon. Between channels, a change in the insulator's conduction edge over the channel's valence edge was 0.68 eV off (root mean square), where 0.5 was allowed and predicting no change gives 0.70. A change of insulator was 0.69 eV off for electrons, against 0.64, and 0.87 for holes, against 0.92. Without silica, both were about twice as far off as predicting no change. Against internal photoemission, the conduction edges of insulators other than silica lay 0.5 eV too low on silicon, on average, and 0.5 eV too high on germanium. Barriers for holes were 0.7 eV too high on average, and Al₂O₃'s and HfO₂'s on silicon 0.9 to 2.3 eV too high. Nine of the alloy channels weren't compared, SiGe among them. The channel's gap, which the barrier for electrons subtracts, is unchecked, as are the density, the permittivity and the bonds.", "properties": {}}, "known_limit": "Where our DFT code holds a lanthanide's 4f shell in the core, it uses pslibrary's PAW files with an added f projector. That projector was set by agreement with VASP, so a repeat in VASP isn't wholly independent.", "caveats": ["The potential feels no long-range field, and it sets where the ions near the interface end up, and so the interface's dipole. Melting eight pairs again in r²SCAN moved their mean barriers by up to 0.7 eV, and the standard errors leave that out.", "A stack has a gap if r²SCAN gives it over 0.3 eV at its one k-point. The others are averaged in, and the mean is unsound if they are the majority.", "The learned potential treated Tm as Lu. DFT has Tm with its 4f shell in the core, so the edges leave out any 4f levels.", "By our own rule, a cell is partly crystallised if its cations' strongest Bragg peak is over half a perfect crystal's. Glassy ones have 0.15 to 0.4 of it, and some lie between.", "The hybrid's gaps of these glasses can miss those of real films by about 2 eV either way. Silica's is 9.9 eV against a measured 8.9 (Afanas'ev and Stesmans, 2000)."], "this_stack": {"electron_barrier_ev": 2.468, "hole_barrier_ev": 2.75, "r2scan_gap_at_one_k_point_ev": 1.33}, "mean_of_all_stacks": {"electron_barrier_ev": 2.437, "hole_barrier_ev": 2.782, "percent_with_a_gap": 100.0}, "partly_crystallised": false, "strongest_bragg_peak_of_the_cations": 0.25, "mean_atom_of_the_channel_faces": {"bonds_to_insulator_anions": 1.938, "bonds_to_insulator_cations": 0.125, "bonds_along_the_face": 0.0, "share_with_under_four_bonds": 0.062}, "largest_force_left_ev_angstrom": 0.195, "quench_ps": 13.8, "structure_from_learned_potential": {"lattice_angstrom": [[11.814, 0.0, 0.0], [0.0, 11.814, 0.0], [0.0, 0.0, 32.226]], "sites_fractional": [["Ga", 0.9613, 0.9521, 0.4675], ["Ga", 0.2596, 0.2825, 0.468], ["Ga", 0.9709, 0.4862, 0.4547], ["Ga", 0.2518, 0.7608, 0.4601], ["Ga", 0.4664, 0.9618, 0.4557], ["Ga", 0.7516, 0.2706, 0.4521], ["Ga", 0.5635, 0.5703, 0.4596], ["Ga", 0.7458, 0.7794, 0.4395], ["As", 0.1256, 0.3796, 0.4151], ["Sb", 0.3666, 0.1325, 0.4186], ["As", 0.1164, 0.8735, 0.4177], ["Sb", 0.3819, 0.6281, 0.4143], ["As", 0.6221, 0.3922, 0.4134], ["Sb", 0.8788, 0.1166, 0.4165], ["As", 0.6076, 0.887, 0.4041], ["Sb", 0.8794, 0.6325, 0.4067], ["Ga", 0.0114, 0.2477, 0.3688], ["Ga", 0.2375, 0.0032, 0.3698], ["Ga", 0.0192, 0.7549, 0.3653], ["Ga", 0.2429, 0.5003, 0.3682], ["Ga", 0.5061, 0.2512, 0.3692], ["Ga", 0.7426, 0.0069, 0.3655], ["Ga", 0.5059, 0.7466, 0.3635], ["Ga", 0.7411, 0.5015, 0.3652], ["As", 0.125, 0.125, 0.3208], ["Sb", 0.375, 0.375, 0.3208], ["As", 0.125, 0.625, 0.3208], ["Sb", 0.375, 0.875, 0.3208], ["As", 0.625, 0.125, 0.3208], ["Sb", 0.875, 0.375, 0.3208], ["As", 0.625, 0.625, 0.3208], ["Sb", 0.875, 0.875, 0.3208], ["Ga", 0.0087, 0.0, 0.2749], ["Ga", 0.2413, 0.25, 0.2749], ["Ga", 0.0087, 0.5, 0.2749], ["Ga", 0.2413, 0.75, 0.2749], ["Ga", 0.5087, 0.0, 0.2749], ["Ga", 0.7413, 0.25, 0.2749], ["Ga", 0.5087, 0.5, 0.2749], ["Ga", 0.7413, 0.75, 0.2749], ["As", 0.125, 0.375, 0.2291], ["Sb", 0.375, 0.125, 0.2291], ["As", 0.125, 0.875, 0.2291], ["Sb", 0.375, 0.625, 0.2291], ["As", 0.625, 0.375, 0.2291], ["Sb", 0.875, 0.125, 0.2291], ["As", 0.625, 0.875, 0.2291], ["Sb", 0.875, 0.625, 0.2291], ["Ga", 0.0087, 0.25, 0.1833], ["Ga", 0.2413, 0.0, 0.1833], ["Ga", 0.0087, 0.75, 0.1833], ["Ga", 0.2413, 0.5, 0.1833], ["Ga", 0.5087, 0.25, 0.1833], ["Ga", 0.7413, 0.0, 0.1833], ["Ga", 0.5087, 0.75, 0.1833], ["Ga", 0.7413, 0.5, 0.1833], ["As", 0.125, 0.125, 0.1375], ["Sb", 0.375, 0.375, 0.1375], ["As", 0.125, 0.625, 0.1375], ["Sb", 0.375, 0.875, 0.1375], ["As", 0.625, 0.125, 0.1375], ["Sb", 0.875, 0.375, 0.1375], ["As", 0.625, 0.625, 0.1375], ["Sb", 0.875, 0.875, 0.1375], ["Ga", 0.0096, 0.0037, 0.0929], ["Ga", 0.2379, 0.2549, 0.091], ["Ga", 0.007, 0.5046, 0.093], ["Ga", 0.2483, 0.7453, 0.0904], ["Ga", 0.5109, 0.0021, 0.0881], ["Ga", 0.7444, 0.2417, 0.0935], ["Ga", 0.5018, 0.5086, 0.091], ["Ga", 0.7318, 0.7542, 0.0918], ["As", 0.1231, 0.3874, 0.0459], ["Sb", 0.3697, 0.1327, 0.0417], ["As", 0.1322, 0.8827, 0.05], ["Sb", 0.3817, 0.6341, 0.0367], ["As", 0.6343, 0.3804, 0.0524], ["Sb", 0.8748, 0.1191, 0.045], ["As", 0.6298, 0.8746, 0.0396], ["Sb", 0.8691, 0.6302, 0.0501], ["Ga", 0.9782, 0.2828, 0.007], ["Ga", 0.2496, 0.9821, 0.9979], ["Ga", 0.0018, 0.7657, 0.011], ["Ga", 0.2046, 0.5422, 0.9992], ["Ga", 0.5091, 0.2784, 0.0089], ["Ga", 0.7921, 0.9559, 0.9968], ["Ga", 0.4905, 0.791, 0.9871], ["Ga", 0.7632, 0.4847, 0.0051], ["O", 0.9948, 0.515, 0.6928], ["O", 0.0323, 0.0764, 0.762], ["O", 0.797, 0.8939, 0.5771], ["O", 0.1783, 0.1655, 0.8187], ["O", 0.3737, 0.0232, 0.6576], ["O", 0.9965, 0.0181, 0.8741], ["O", 0.7632, 0.4586, 0.7304], ["O", 0.8667, 0.3799, 0.9854], ["O", 0.1903, 0.8307, 0.7902], ["O", 0.2754, 0.9824, 0.5754], ["O", 0.6517, 0.104, 0.8403], ["Tm", 0.3922, 0.1239, 0.6016], ["Tm", 0.0115, 0.2375, 0.799], ["O", 0.9498, 0.2893, 0.5708], ["O", 0.4436, 0.2608, 0.7429], ["Tm", 0.7608, 0.2648, 0.8346], ["O", 0.5048, 0.3049, 0.9531], ["Tm", 0.9948, 0.6663, 0.6552], ["O", 0.7158, 0.1499, 0.6165], ["Tm", 0.6102, 0.3257, 0.6126], ["O", 0.1953, 0.0066, 0.9457], ["O", 0.5706, 0.5311, 0.7746], ["O", 0.5167, 0.5277, 0.512], ["Tm", 0.6048, 0.3814, 0.7325], ["Tm", 0.8978, 0.8282, 0.7344], ["Tm", 0.7722, 0.9612, 0.8194], ["O", 0.4332, 0.4588, 0.8904], ["Tm", 0.2231, 0.7916, 0.7235], ["Tm", 0.5446, 0.338, 0.5171], ["Tm", 0.096, 0.989, 0.8151], ["O", 0.2463, 0.6101, 0.7245], ["O", 0.9989, 0.5324, 0.6041], ["Tm", 0.9047, 0.1578, 0.6228], ["Tm", 0.4677, 0.8668, 0.6431], ["O", 0.5503, 0.7055, 0.6341], ["O", 0.3525, 0.4688, 0.7953], ["O", 0.2455, 0.7292, 0.9208], ["O", 0.8525, 0.1353, 0.8061], ["O", 0.4142, 0.7366, 0.8525], ["O", 0.7594, 0.632, 0.5838], ["Tm", 0.5035, 0.4315, 0.8262], ["Tm", 0.3645, 0.3247, 0.6839], ["O", 0.68, 0.5352, 0.9627], ["O", 0.6283, 0.3183, 0.7967], ["O", 0.7676, 0.9594, 0.7517], ["O", 0.6789, 0.6696, 0.4748], ["O", 0.0154, 0.2723, 0.6536], ["Tm", 0.0744, 0.1443, 0.7025], ["O", 0.9518, 0.735, 0.5369], ["Tm", 0.3305, 0.1149, 0.8553], ["O", 0.3612, 0.3673, 0.4973], ["Tm", 0.443, 0.8514, 0.5427], ["O", 0.6699, 0.2181, 0.4965], ["O", 0.1521, 0.2202, 0.504], ["Tm", 0.0341, 0.4601, 0.8423], ["Tm", 0.3381, 0.3539, 0.9296], ["Tm", 0.5737, 0.5996, 0.574], ["Tm", 0.898, 0.8989, 0.9094], ["O", 0.9477, 0.8681, 0.8016], ["Tm", 0.7709, 0.7508, 0.5298], ["Tm", 0.5954, 0.7545, 0.8706], ["O", 0.954, 0.2661, 0.7354], ["O", 0.0435, 0.0358, 0.6051], ["La", 0.6072, 0.8405, 0.7417], ["O", 0.9701, 0.5027, 0.9027], ["Tm", 0.9742, 0.8857, 0.5712], ["Tm", 0.0973, 0.1399, 0.9085], ["O", 0.8538, 0.7663, 0.6679], ["O", 0.5342, 0.9824, 0.5055], ["Tm", 0.0839, 0.6367, 0.9209], ["Tm", 0.8835, 0.3811, 0.691], ["Tm", 0.7186, 0.7886, 0.6264], ["O", 0.4587, 0.4715, 0.7004], ["O", 0.0196, 0.4832, 0.5108], ["O", 0.2337, 0.4935, 0.9447], ["O", 0.8767, 0.3915, 0.8162], ["O", 0.6947, 0.2159, 0.7147], ["Tm", 0.0926, 0.5398, 0.7444], ["Tm", 0.3309, 0.5424, 0.5247], ["Tm", 0.9045, 0.3486, 0.92], ["Tm", 0.4099, 0.585, 0.7496], ["O", 0.242, 0.4273, 0.6565], ["O", 0.4893, 0.2244, 0.6516], ["La", 0.6136, 0.0981, 0.9102], ["Tm", 0.1281, 0.372, 0.6123], ["O", 0.9892, 0.5974, 0.7961], ["Tm", 0.8374, 0.4612, 0.5829], ["Tm", 0.0806, 0.6195, 0.551], ["O", 0.0515, 0.7346, 0.7162], ["Tm", 0.0592, 0.7373, 0.8265], ["O", 0.6292, 0.5665, 0.8616], ["O", 0.377, 0.0455, 0.7907], ["O", 0.7756, 0.3852, 0.6363], ["O", 0.0884, 0.6476, 0.9873], ["Tm", 0.9971, 0.3057, 0.5108], ["Tm", 0.1951, 0.9234, 0.6346], ["Tm", 0.2838, 0.2979, 0.7839], ["Tm", 0.8375, 0.1227, 0.7384], ["O", 0.0186, 0.994, 0.5188], ["Tm", 0.3266, 0.8877, 0.916], ["O", 0.2408, 0.2186, 0.7196], ["O", 0.5277, 0.0358, 0.7299], ["O", 0.2083, 0.6639, 0.5023], ["O", 0.3037, 0.7898, 0.6582], ["Tm", 0.3444, 0.066, 0.7219], ["O", 0.5057, 0.9716, 0.5904], ["O", 0.232, 0.2176, 0.5965], ["O", 0.2583, 0.2225, 0.9022], ["O", 0.91, 0.8569, 0.9768], ["O", 0.3644, 0.8565, 0.4803], ["O", 0.9996, 0.7636, 0.8882], ["O", 0.4229, 0.256, 0.8289], ["O", 0.7674, 0.7271, 0.7552], ["O", 0.5201, 0.2174, 0.5649], ["Tm", 0.3226, 0.6121, 0.8836], ["La", 0.6572, 0.0632, 0.5495], ["Tm", 0.5333, 0.1499, 0.786], ["O", 0.5123, 0.7741, 0.9309], ["O", 0.2496, 0.9498, 0.857], ["O", 0.3965, 0.6761, 0.5653], ["O", 0.7591, 0.0117, 0.9451], ["O", 0.7506, 0.8605, 0.8746], ["O", 0.4048, 0.7792, 0.75], ["O", 0.6035, 0.7769, 0.5515], ["O", 0.0845, 0.7834, 0.6114], ["O", 0.159, 0.5939, 0.8578], ["La", 0.7721, 0.5582, 0.79], ["O", 0.4506, 0.0214, 0.8942], ["Tm", 0.6146, 0.4535, 0.9144], ["O", 0.122, 0.3898, 0.7861], ["O", 0.1853, 0.9756, 0.7005], ["Tm", 0.1503, 0.0977, 0.555], ["O", 0.8704, 0.3649, 0.4698], ["O", 0.8261, 0.8698, 0.4779], ["Tm", 0.6145, 0.0976, 0.6738], ["O", 0.672, 0.4134, 0.5579], ["O", 0.5859, 0.865, 0.8125], ["O", 0.4863, 0.4638, 0.6077], ["O", 0.9104, 0.0719, 0.6812], ["La", 0.3491, 0.5837, 0.6348], ["O", 0.6297, 0.9123, 0.6669], ["O", 0.7267, 0.312, 0.8982], ["O", 0.0148, 0.2333, 0.9544], ["O", 0.376, 0.8985, 0.9821], ["O", 0.0077, 0.2797, 0.8694], ["Tm", 0.3705, 0.8661, 0.81], ["O", 0.2213, 0.5075, 0.5742]]}, "structure_after_r2scan": {"lattice_angstrom": [[11.814, 0.0, 0.0], [0.0, 11.814, 0.0], [0.0, 0.0, 32.226]], "sites_fractional": [["Ga", 0.9577, 0.9435, 0.4666], ["Ga", 0.257, 0.2685, 0.4667], ["Ga", 0.9565, 0.4773, 0.4605], ["Ga", 0.2452, 0.7508, 0.4596], ["Ga", 0.4596, 0.9496, 0.4557], ["Ga", 0.7443, 0.2623, 0.4513], ["Ga", 0.5574, 0.5589, 0.4581], ["Ga", 0.7421, 0.7722, 0.4362], ["As", 0.1187, 0.3762, 0.4177], ["Sb", 0.3673, 0.1246, 0.4181], ["As", 0.1133, 0.8688, 0.4174], ["Sb", 0.3782, 0.6233, 0.4134], ["As", 0.6194, 0.3867, 0.4119], ["Sb", 0.8767, 0.1121, 0.4166], ["As", 0.603, 0.8827, 0.4029], ["Sb", 0.8806, 0.6244, 0.4078], ["Ga", 0.0091, 0.2456, 0.3694], ["Ga", 0.2351, 0.9999, 0.3696], ["Ga", 0.017, 0.751, 0.3655], ["Ga", 0.2382, 0.4959, 0.3688], ["Ga", 0.5038, 0.2469, 0.3686], ["Ga", 0.7397, 0.0038, 0.3654], ["Ga", 0.5017, 0.742, 0.3629], ["Ga", 0.7398, 0.4987, 0.3651], ["As", 0.125, 0.125, 0.3208], ["Sb", 0.375, 0.375, 0.3208], ["As", 0.125, 0.625, 0.3208], ["Sb", 0.375, 0.875, 0.3208], ["As", 0.625, 0.125, 0.3208], ["Sb", 0.875, 0.375, 0.3208], ["As", 0.625, 0.625, 0.3208], ["Sb", 0.875, 0.875, 0.3208], ["Ga", 0.0087, 0.0, 0.2749], ["Ga", 0.2413, 0.25, 0.2749], ["Ga", 0.0087, 0.5, 0.2749], ["Ga", 0.2413, 0.75, 0.2749], ["Ga", 0.5087, 0.0, 0.2749], ["Ga", 0.7413, 0.25, 0.2749], ["Ga", 0.5087, 0.5, 0.2749], ["Ga", 0.7413, 0.75, 0.2749], ["As", 0.125, 0.375, 0.2291], ["Sb", 0.375, 0.125, 0.2291], ["As", 0.125, 0.875, 0.2291], ["Sb", 0.375, 0.625, 0.2291], ["As", 0.625, 0.375, 0.2291], ["Sb", 0.875, 0.125, 0.2291], ["As", 0.625, 0.875, 0.2291], ["Sb", 0.875, 0.625, 0.2291], ["Ga", 0.0087, 0.25, 0.1833], ["Ga", 0.2413, 0.0, 0.1833], ["Ga", 0.0087, 0.75, 0.1833], ["Ga", 0.2413, 0.5, 0.1833], ["Ga", 0.5087, 0.25, 0.1833], ["Ga", 0.7413, 0.0, 0.1833], ["Ga", 0.5087, 0.75, 0.1833], ["Ga", 0.7413, 0.5, 0.1833], ["As", 0.125, 0.125, 0.1375], ["Sb", 0.375, 0.375, 0.1375], ["As", 0.125, 0.625, 0.1375], ["Sb", 0.375, 0.875, 0.1375], ["As", 0.625, 0.125, 0.1375], ["Sb", 0.875, 0.375, 0.1375], ["As", 0.625, 0.625, 0.1375], ["Sb", 0.875, 0.875, 0.1375], ["Ga", 0.0125, 0.0015, 0.0935], ["Ga", 0.2395, 0.2531, 0.0903], ["Ga", 0.0091, 0.5019, 0.0932], ["Ga", 0.2519, 0.7437, 0.0895], ["Ga", 0.5098, 0.0031, 0.0878], ["Ga", 0.7468, 0.239, 0.0938], ["Ga", 0.5017, 0.509, 0.0906], ["Ga", 0.7316, 0.7541, 0.0919], ["As", 0.1263, 0.3868, 0.0455], ["Sb", 0.3637, 0.1259, 0.0395], ["As", 0.134, 0.881, 0.0502], ["Sb", 0.3863, 0.6355, 0.0342], ["As", 0.6369, 0.3794, 0.0546], ["Sb", 0.881, 0.1181, 0.0457], ["As", 0.6334, 0.8798, 0.0397], ["Sb", 0.8693, 0.6274, 0.0518], ["Ga", 0.9848, 0.2784, 0.0058], ["Ga", 0.2396, 0.9764, 0.993], ["Ga", 0.0048, 0.7594, 0.0131], ["Ga", 0.2056, 0.5434, 0.9977], ["Ga", 0.5042, 0.2805, 0.0131], ["Ga", 0.8059, 0.954, 0.9979], ["Ga", 0.4947, 0.8039, 0.9862], ["Ga", 0.7652, 0.4823, 0.0067], ["O", 0.9715, 0.5231, 0.6971], ["O", 0.0391, 0.0741, 0.7597], ["O", 0.7857, 0.8851, 0.571], ["O", 0.1696, 0.159, 0.8241], ["O", 0.4173, 0.0257, 0.6639], ["O", 0.9773, 0.0101, 0.866], ["O", 0.743, 0.4534, 0.7132], ["O", 0.8695, 0.3766, 0.9887], ["O", 0.1949, 0.8225, 0.7879], ["O", 0.2631, 0.974, 0.585], ["O", 0.6671, 0.0969, 0.8407], ["Tm", 0.3924, 0.1113, 0.6039], ["Tm", 0.0147, 0.2308, 0.7953], ["O", 0.9855, 0.2246, 0.5663], ["O", 0.4414, 0.2466, 0.7422], ["Tm", 0.7672, 0.2678, 0.8361], ["O", 0.4905, 0.3321, 0.9611], ["Tm", 0.9865, 0.6594, 0.652], ["O", 0.7086, 0.1284, 0.6149], ["Tm", 0.6167, 0.3085, 0.6113], ["O", 0.1768, 0.9921, 0.9416], ["O", 0.5776, 0.5244, 0.773], ["O", 0.5112, 0.5153, 0.51], ["Tm", 0.5952, 0.3673, 0.7305], ["Tm", 0.9024, 0.8582, 0.7201], ["Tm", 0.8184, 0.9713, 0.8191], ["O", 0.4197, 0.4423, 0.8903], ["Tm", 0.2266, 0.7868, 0.7223], ["Tm", 0.5377, 0.3241, 0.5161], ["Tm", 0.1051, 0.9803, 0.8114], ["O", 0.2387, 0.607, 0.7289], ["O", 0.9937, 0.5129, 0.6045], ["Tm", 0.8975, 0.142, 0.6221], ["Tm", 0.4603, 0.8553, 0.6448], ["O", 0.5412, 0.6935, 0.6318], ["O", 0.3588, 0.466, 0.7975], ["O", 0.2474, 0.7085, 0.9206], ["O", 0.8549, 0.145, 0.8012], ["O", 0.4048, 0.742, 0.8596], ["O", 0.755, 0.6184, 0.5816], ["Tm", 0.5141, 0.4272, 0.827], ["Tm", 0.3566, 0.3187, 0.6819], ["O", 0.69, 0.5337, 0.9627], ["O", 0.63, 0.3051, 0.7946], ["O", 0.7745, 0.9668, 0.7539], ["O", 0.6718, 0.6611, 0.4709], ["O", 0.0131, 0.2564, 0.6514], ["Tm", 0.0813, 0.1342, 0.6999], ["O", 0.9405, 0.7157, 0.534], ["Tm", 0.3269, 0.1102, 0.8581], ["O", 0.3565, 0.3551, 0.496], ["Tm", 0.4406, 0.8325, 0.5426], ["O", 0.6626, 0.205, 0.4947], ["O", 0.1578, 0.1999, 0.5033], ["Tm", 0.0196, 0.456, 0.8396], ["Tm", 0.3255, 0.3474, 0.9326], ["Tm", 0.5699, 0.5807, 0.573], ["Tm", 0.9045, 0.8891, 0.9098], ["O", 0.9596, 0.8641, 0.7946], ["Tm", 0.7618, 0.7393, 0.5254], ["Tm", 0.5904, 0.7437, 0.8694], ["O", 0.9572, 0.269, 0.7312], ["O", 0.0311, 0.0089, 0.6072], ["La", 0.6144, 0.8436, 0.7443], ["O", 0.9649, 0.4987, 0.901], ["Tm", 0.9636, 0.8696, 0.5679], ["Tm", 0.0821, 0.1416, 0.9018], ["O", 0.8554, 0.7747, 0.6564], ["O", 0.5342, 0.9595, 0.5042], ["Tm", 0.0808, 0.6292, 0.9195], ["Tm", 0.8807, 0.3736, 0.6826], ["Tm", 0.7057, 0.7824, 0.6216], ["O", 0.4462, 0.4633, 0.7017], ["O", 0.9975, 0.461, 0.5176], ["O", 0.2184, 0.4863, 0.9438], ["O", 0.868, 0.3995, 0.8082], ["O", 0.6987, 0.2205, 0.7038], ["Tm", 0.1019, 0.5004, 0.7401], ["Tm", 0.3241, 0.5293, 0.5221], ["Tm", 0.8926, 0.352, 0.9224], ["Tm", 0.412, 0.5808, 0.75], ["O", 0.2227, 0.4253, 0.6604], ["O", 0.4886, 0.2262, 0.6504], ["La", 0.624, 0.0115, 0.9034], ["Tm", 0.126, 0.3609, 0.6112], ["O", 0.0021, 0.5861, 0.7875], ["Tm", 0.8371, 0.4587, 0.573], ["Tm", 0.0771, 0.6115, 0.5527], ["O", 0.0594, 0.7752, 0.6968], ["Tm", 0.0616, 0.7271, 0.8207], ["O", 0.6003, 0.5623, 0.866], ["O", 0.3722, 0.0417, 0.792], ["O", 0.7985, 0.3499, 0.623], ["O", 0.0875, 0.645, 0.987], ["Tm", 0.997, 0.2758, 0.506], ["Tm", 0.1692, 0.8952, 0.6353], ["Tm", 0.2913, 0.292, 0.786], ["Tm", 0.8303, 0.1319, 0.7348], ["O", 0.0148, 0.9813, 0.518], ["Tm", 0.3173, 0.8719, 0.9122], ["O", 0.2367, 0.2194, 0.7216], ["O", 0.5431, 0.0358, 0.7357], ["O", 0.1983, 0.6501, 0.5004], ["O", 0.2989, 0.7758, 0.6569], ["Tm", 0.3548, 0.0688, 0.7247], ["O", 0.4992, 0.953, 0.5896], ["O", 0.2348, 0.2092, 0.6016], ["O", 0.2469, 0.214, 0.9044], ["O", 0.9153, 0.8472, 0.9779], ["O", 0.3558, 0.8471, 0.4806], ["O", 0.9998, 0.7559, 0.8834], ["O", 0.424, 0.2483, 0.8303], ["O", 0.7813, 0.7375, 0.7424], ["O", 0.5171, 0.2033, 0.5647], ["Tm", 0.3171, 0.5953, 0.8787], ["La", 0.6529, 0.0482, 0.548], ["Tm", 0.5393, 0.1394, 0.7921], ["O", 0.542, 0.8065, 0.9312], ["O", 0.2443, 0.9422, 0.8555], ["O", 0.3909, 0.6581, 0.5634], ["O", 0.7829, 0.0082, 0.9458], ["O", 0.7515, 0.8684, 0.8738], ["O", 0.4093, 0.7755, 0.7479], ["O", 0.5991, 0.7581, 0.5514], ["O", 0.082, 0.7537, 0.6023], ["O", 0.1508, 0.585, 0.8556], ["La", 0.7925, 0.5572, 0.7677], ["O", 0.4391, 0.0087, 0.893], ["Tm", 0.6005, 0.4475, 0.92], ["O", 0.1274, 0.3783, 0.7895], ["O", 0.2013, 0.9799, 0.697], ["Tm", 0.1376, 0.0948, 0.5607], ["O", 0.8568, 0.3564, 0.4726], ["O", 0.8224, 0.8608, 0.4752], ["Tm", 0.602, 0.0844, 0.6731], ["O", 0.6644, 0.4045, 0.5559], ["O", 0.5664, 0.8513, 0.815], ["O", 0.4838, 0.4504, 0.609], ["O", 0.9116, 0.0499, 0.6832], ["La", 0.3459, 0.5753, 0.6328], ["O", 0.6267, 0.897, 0.6684], ["O", 0.7223, 0.3299, 0.8973], ["O", 0.0127, 0.232, 0.952], ["O", 0.3658, 0.8906, 0.9787], ["O", 0.9764, 0.2747, 0.8665], ["Tm", 0.3755, 0.8607, 0.81], ["O", 0.2175, 0.4928, 0.5731]]}, "definitions": "The barrier for holes is the channel's valence edge less the insulator's, and that for electrons is the insulator's conduction edge less the channel's. By our own rule, the glass's valence edge passes over one filled level for every 20 anions, which in oxides usually puts it 0.2 to 0.7 eV under the highest, and with nitrogen can put it further. Its conduction edge passes over up to as many empty levels that are spread over fewer than ten atoms.", "run_times": ["r²SCAN and HSE06 on the channel's crystal in our DFT code (8 atoms): 91 s on 16 vCPUs (AMD EPYC).", "melt, quench and vibrations of the glass with PET-MAD, 6 runs (100 atoms): 745 to 1,384 s each on 4 vCPUs (AMD EPYC, Intel Xeon).", "r²SCAN relaxation of the glass in our DFT code, 6 runs (100 atoms): 175 to 673 s each on 16 vCPUs (AMD EPYC, Intel Xeon).", "levels of the glass in our DFT code, once with HSE06 and twice with dielectric-dependent PBE0, 6 runs (100 atoms): 272 to 358 s each on 16 vCPUs (AMD EPYC, Intel Xeon).", "melt and quench of the insulator on the channel with PET-MAD, 10 runs (235 atoms): 714 to 1,458 s each on 16 vCPUs (AMD EPYC, Intel Xeon).", "r²SCAN relaxation of the stack in our DFT code, 10 runs (235 atoms): 340 to 862 s each on 16 vCPUs (AMD EPYC, Intel Xeon)."]}